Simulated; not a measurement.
{"formula": "LaRh3Si2", "space_group": "Imma", "property": "electron–phonon coupling and superconductivity", "method": {"name": "Harmonic phonons and their coupling to the electrons by linear response in r²SCAN, without spin–orbit coupling, and then the isotropic Eliashberg equations, with an assumed μ* of 0.13, the conventional value (arXiv:cond-mat/9604124), which we take at the phonons' root mean square energy", "program": "our DFT code", "known_error": "In our tests on 39 superconductors it gave 0.3 to 5.5 times the measured transition temperature, and typically 1.3 times, on 20 its λ was typically 1.5 times the value inferred from experiment, and a few metals that hardly superconduct, or don't, got transitions of up to 12 K."}, "notes": ["The mesh of phonons stands for a supercell 11 Å wide. The electrons' smearing of 0.4 eV, with which the phonons were calculated, can hide a weak charge-density wave. For the sums over the Fermi surface, the phonons and their coupling were interpolated onto a much denser mesh.", "A transition temperature of zero means that none was found down to 0.1 K."], "caution": "Some of these results are doubtful; see the notes after them.", "values": {"electron_phonon_coupling_lambda": 0.13, "lambda_by_the_element_that_moves": {"La": 0.03, "Rh": 0.06, "Si": 0.03}, "three_lowest_branches_share_of_lambda_percent": 24, "most_strongly_coupled_share_of_the_zone_that_gives_half_of_lambda_percent": 36, "superconducting_temperature_K": 0.0, "superconducting_temperature_at_other_mu_star_K": {"0.10": 0, "0.16": 0}, "superconducting_temperature_anisotropic_K": 0.0, "sommerfeld_coefficient_with_phonon_enhancement_mJ_per_K2_per_mol_of_formula_units": 2.4, "states_of_both_spins_at_fermi_level_per_eV_per_atom": 0.15, "plasma_energy_eV": 2.7, "root_mean_square_fermi_speed_1e6_m_per_s": 0.54, "coupling_weighted_logarithmic_mean_phonon_energy_meV": 17, "coupling_weighted_root_mean_square_phonon_energy_meV": 25, "lambda_times_mean_square_phonon_energy_meV2": 77, "phonon_energy_below_which_half_of_lambda_lies_meV": 15, "highest_phonon_energy_meV": 55}, "measured": ["The measured Sommerfeld coefficient is 3 mJ/K² per mole of formula units, below about 7 K, from the heat capacity, on a polycrystal (Pikul et al., arXiv:1004.3858, 2010).", "A measured coefficient includes the enhancement of the electrons' mass by phonons and by spin fluctuations.", "Measured: Sommerfeld coefficient 0.5 mJ/(K² mol of atoms) (below about 7 K, from the heat capacity, on a polycrystal)."], "structure": {"cell": {"a": 7.143, "b": 9.804, "c": 5.628}, "sites": [["La", "4e", 0, 0.25, 0.7096], ["Rh", "4c", 0.25, 0.25, 0.25], ["Rh", "8f", 0.2837, 0, 0], ["Si", "8h", 0, 0.0776, 0.1975]], "relaxed_in": "r²SCAN", "starting_structure": "a calculated one from the Materials Project"}, "ground_state": {"method": "r²SCAN", "program": "our DFT code", "energy_above_hull_meV_per_atom": 0, "magnetic_order": "none"}, "notes_on_the_results": {"notes": ["The density of states is averaged over much less than 0.1 eV, and a mean over that range differs from it.", "With an eighth of the points on the mesh for the Fermi surface, λ comes out within 1%. The full mesh's density of states is within 3% of the converged one. The phonons' own mesh wasn't refined.", "The remaining notes are on the crystal's structure and ground state.", "An estimate puts this formula's other structure higher. It rests on a stored DFT result in ABINIT's r²SCAN, shifted by a fit to the scale of our DFT code's r²SCAN. Only the shift depends on a structure that a learned potential relaxed."]}, "run_times": {"this_property": ["Our DFT code, r²SCAN single point (12 atoms, 48 k-points): 6 s on 4 vCPUs (AMD EPYC).", "Our DFT code, r²SCAN single point (12 atoms, 576 k-points): 11 s on 16 vCPUs (Intel Xeon).", "Our DFT code, r²SCAN relaxation (12 atoms, 192 k-points, 2 steps): 6 s on 16 vCPUs (AMD EPYC).", "Our DFT code, r²SCAN DFPT electron–phonon coupling with its ground state, Boltzmann resistivity and Eliashberg equations (12 atoms, 6×6×6 k-mesh, 2×2×2 q-mesh, 16×16×16 fine k- and q-mesh): 23 min on 60 vCPUs (AMD EPYC).", "Together these used 23 vCPU-hours."]}}